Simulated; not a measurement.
{"formula": "Mg2SiO4", "space_group": "Pnma", "property": "an insulator's optical gap, which is its quasiparticle gap less the exciton's binding", "method": {"name": "G₀W₀ with the Bethe–Salpeter equation, starting from the crystal as relaxed in r²SCAN", "program": "dft", "as_run": ["Optical gap by G₀W₀ and the Bethe–Salpeter equation, in the DFT code, from r²SCAN's states on its structure from r²SCAN. Spin–orbit coupling, phonons and the ions' screening are left out."], "by_quantity": ["optical gap: G₀W₀ and the Bethe–Salpeter equation, for the lowest exciton, which may be dark or indirect"], "in_general": "The lowest singlet exciton's binding energy is taken off G₀W₀'s gap from r²SCAN, which copper can make 1 eV too low. Spin–orbit coupling, phonons and the ions' screening are left out. The result missed 45 measured optical gaps above 3 eV by 0.4 eV on average, against HSE06's 0.8. It was 0.3 eV too high in d⁰ and f⁰ oxides under 5 eV, probably partly because our basis is incomplete, and averaged 0.3 too low above 5 eV. The DFT code calculates the quasiparticle levels and solves the equation. Our own scripts extrapolate both in k-points and basis, subtract the binding from the gap, and use the Wannier–Mott formula for an exciton that is too wide.", "caveats": ["Those differ slightly, which adds to the error of any difference between the runs, and can by itself fail a check.", "No parameter was fitted to measurement, but r²SCAN is G₀W₀'s usual start here because it came nearest to measured gaps in tests, which may have included this crystal."]}, "notes": ["Optical gap by G₀W₀ and the Bethe–Salpeter equation, in the DFT code, from r²SCAN's states on its structure from r²SCAN. Spin–orbit coupling, phonons and the ions' screening are left out."], "structure": {"cell": {"a": 10.184, "b": 5.974, "c": 4.752}, "sites": [["Mg", "4a", 0, 0, 0], ["Mg", "4c", 0.2232, 0.25, 0.4913], ["Si", "4c", 0.4062, 0.25, 0.9259], ["O", "4c", 0.0535, 0.25, 0.7221], ["O", "4c", 0.4085, 0.25, 0.2659], ["O", "8d", 0.163, 0.5326, 0.2764]], "relaxed_in": "r²SCAN", "starting_structure": "a measured one from the Crystallography Open Database"}, "values": {"optical_gap_by_G₀W₀_and_the_Bethe–Salpeter_equation_in_eV": 7.68, "energy_of_the_lowest_direct_exciton_by_G₀W₀_and_the_Bethe–Salpeter_equation_in_eV": 7.68, "excess_of_the_least_direct_gap_over_the_band_gap_by_G₀W₀_before_the_exciton_in_eV": 0, "binding_energy_of_the_exciton_that_the_optical_gap_counts_in_eV": 0.72, "band_gap_by_G₀W₀_before_the_exciton_in_eV": 8.4, "is_found_to_have_a_dark_or_weak_lowest_exciton_with_no_bright_line_within_0.4_eV_(counted_as_no_if_its_brightness_isn't_calculated)": true}, "notes_on_the_results": {"notes": ["Band gap by G₀W₀: 8.40 eV, direct, at Γ.", "On r²SCAN's bands, all moved by one shift, the equation binds the lowest singlet exciton by 0.75 eV below the least direct gap, with an electronic permittivity of 2.52 in the random-phase approximation, after numerical corrections to the 0.83 and 0.74 eV that meshes of 32 and 90 k-points give. On G₀W₀'s own levels, by a run on a coarse mesh, that becomes 0.72 eV.", "The lowest singlet is dark, with an oscillator strength under 0.0001 per nm³. It sets the optical gap all the same, since it can still absorb a little, by itself or with a phonon. The first bright line lies about 496 meV above it.", "Optical gap: 7.68 eV, with a numerical error of about 0.10 eV."], "on_the_method": {"uncertainty_of_the_calculation": {"optical gap": "0.1 eV"}}}, "run_times": {"this_calculation": ["G₀W₀@r²SCAN quasiparticle energies with their ground state, 2 runs (28 atoms, 753 bands, 100 eV screening cutoff): 23 s (2 k-points) and 63 s (8 k-points) on 4 vCPUs (Intel Xeon).", "G₀W₀@r²SCAN quasiparticle energies with their ground state (28 atoms, 24 k-points, 753 bands, 100 eV screening cutoff): 20 s on 16 vCPUs (AMD EPYC).", "G₀W₀@r²SCAN quasiparticle energies with their ground state, 2 runs (28 atoms, 2 k-points): 3.2 min (802 bands, 105 eV screening cutoff) and 8.8 min (1,487 bands, 165 eV screening cutoff) on 4 vCPUs (Intel Xeon).", "G₀W₀@r²SCAN quasiparticle energies with their ground state (28 atoms, 2 k-points, 2,848 bands, 260 eV screening cutoff): 7.3 min on 16 vCPUs (AMD EPYC).", "r²SCAN single point with band energies (28 atoms, 36 k-points, bands at 7 k-points): 26 s on 4 vCPUs (Intel Xeon).", "r²SCAN single point with band energies, 2 runs (28 atoms, 140 k-points): 8 s (bands at 16 k-points) and 13 s (bands at 53 k-points) on 16 vCPUs (AMD EPYC).", "r²SCAN DFPT permittivity and Born charges with their ground state (28 atoms, 48 k-points): 1.9 min on 16 vCPUs (AMD EPYC).", "BSE@r²SCAN singlet and triplet excitons with their ground state and RPA screening, 5 runs (28 atoms): from 22 s (16 k-points, 32 valence and 3 conduction bands, 232 empty bands in the screening, 50 eV screening cutoff) to 4.1 min (90 k-points, 32 valence and 3 conduction bands, 232 empty bands in the screening, 50 eV screening cutoff) on 16 vCPUs, summing to 9.5 min.", "BSE@G₀W₀@r²SCAN singlet exciton with its quasiparticle energies and ground state (28 atoms, 32 k-points, 32 valence and 3 conduction bands, 657 empty bands in the screening, 100 eV screening cutoff): 20 min on 16 vCPUs (Intel Xeon).", "Together these used 11 vCPU-hours."]}}